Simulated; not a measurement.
{"formula": "Au2Bi3", "space_group": "C2/c", "property": "relaxed structure and formation energy", "method": {"name": "r²SCAN+rVV10", "program": "dft"}, "notes": ["A learned potential took the relaxation's first steps, and DFT finished it. No distortion of lower symmetry was looked for, except any that an order of spins or orbitals brings, so the crystal may be unstable against one.", "The values with spin–orbit coupling rest on a further run, with no atom moved. All the others leave it out. In our tests on four compounds of Pb, formation energies lay 0.12 eV per atom below measured enthalpies on average without the coupling, and 0.03 below with it.", "The hull is built from a list of measured and predicted phases of these elements, in the same method. Most of those were relaxed by a learned potential and then loosely by DFT, which in a few left the potential's cell as it was.", "In our tests the cohesive energies of 22 transition metals missed by 0.4 eV per atom on average, and a compound carries its elements' errors in proportion.", "Without spin–orbit coupling, which lowers free atoms of Tl, Pb, Bi and Po, the cohesive energy is too high.", "The states at the Fermi level are averaged over about 0.1 eV.", "A label such as Bi1 counts that element's sites, in the structure's order.", "The formation energy is relative to fcc Au and rhombohedral Bi."], "values": {"formation_energy_eV_per_atom": 0.057, "energy_above_hull_meV_per_atom": 60, "cohesive_energy_eV_per_atom": 3.0, "band_gap_eV": 0.0, "states_at_fermi_level_per_eV_per_atom": 0.43, "unenhanced_sommerfeld_coefficient_mJ_per_K2_per_mol_of_atoms": 1.0, "density_g_per_cm3": 12.31, "volume_Å3_per_atom": 27.54, "magnetic_order": "none", "formation_energy_with_spin_orbit_eV_per_atom": 0.095, "band_gap_with_spin_orbit_eV": 0.0, "states_at_fermi_level_with_spin_orbit_per_eV_per_atom": 0.36, "dimensions_of_bonding": 3, "is_polar": false, "nearest_neighbours_Å": {"Au–Bi": 2.82}, "neighbours": {"Au": "6 Bi at 2.82 to 3.00 Å and 1 Au at 2.94 Å", "Bi1": "4 Au (2 at 2.84 and 2 at 3.00 Å)", "Bi2": "4 Au at 2.82 to 2.99 Å"}, "shortest_distances_of_other_pairs_Å": {"Bi–Bi": 3.42}, "lowest_mixture_of_other_formulas": [{"formula": "AuBi2", "space_group": "Pa-3", "share_of_atoms": 0.6, "formation_energy_eV_per_atom": -0.003, "structure_is_by_analogy": true}, {"formula": "AuBi", "space_group": "P6_3/mmc", "share_of_atoms": 0.4, "formation_energy_eV_per_atom": -0.004, "structure_is_from": "Alexandria"}], "energy_above_that_mixture_meV_per_atom": 60}, "structure": {"cell": {"a": 11.404, "b": 7.915, "c": 7.07, "beta": 120.31}, "sites": [["Au", "8f", 0.0842, 0.2461, 0.1467], ["Bi", "4e", 0, 0.5763, 0.25], ["Bi", "8f", 0.1766, 0.0623, 0.5676]], "relaxed_in": "r²SCAN+rVV10", "before_relaxation": {"source": "a calculated one from the Alexandria database", "space_group": "C2/c", "cell": {"a": 11.577, "b": 7.98, "c": 7.208, "beta": 120}, "sites": [["Au", "8f", 0.0849, 0.2473, 0.1467], ["Bi", "4e", 0, 0.5767, 0.25], ["Bi", "8f", 0.1763, 0.0623, 0.5637]]}}, "notes_on_the_results": {"notes": ["Another structure of this formula, one from Alexandria in space group P2_1/m, lies 18 meV per atom below the crystal. That structure has a formation energy of 0.039 eV per atom and 27.8 Å³ per atom, and is listed with 10 atoms in its primitive cell. On its own mesh of k-points, that structure's gap is zero in r²SCAN+rVV10.", "No lower state came from starting with parallel spins."], "on_the_method": {"known_error": "On compounds with a large volume per atom in our tests, it missed measured formation enthalpies by 0.06 eV per atom and volumes by 1.7% on average. Its competing phases and elements may have used any of our builds. Put on one zero, their energies agreed within 0.13 meV per atom in nine of ten, but about one magnetic run in fifty ended in another state."}}, "run_times": {"relaxation_and_ground_state": ["The learned potential PET-MAD, first guess at the structure, which DFT may not use (10 atoms): 13 s on 4 vCPUs (Intel Xeon).", "r²SCAN+rVV10 single point, 2 runs (10 atoms): 20 s (5×5×5 k-mesh, light settings) and 25 s (36 k-points, spin-polarised) on 4 vCPUs (Intel Xeon).", "r²SCAN+rVV10 single point, 3 runs (10 atoms): from 12 s (5×5×5 k-mesh, spin-polarised, light settings) to 21 s (7×7×7 k-mesh) on 16 vCPUs (Intel Xeon), summing to 48 s.", "r²SCAN+rVV10 relaxation (10 atoms, 144 k-points, 6 steps): 17 s on 16 vCPUs (Intel Xeon).", "r²SCAN+rVV10 single point with band energies (10 atoms, 180 k-points, bands at 260 k-points): 25 s on 16 vCPUs (Intel Xeon).", "r²SCAN+rVV10 single point with density of states (10 atoms, 75 k-points, 600-point k-mesh for the density of states): 25 s on 16 vCPUs (Intel Xeon).", "r²SCAN+rVV10+SOC single point with density of states (10 atoms, 75 k-points, 600-point k-mesh for the density of states): 64 s on 16 vCPUs (Intel Xeon).", "Together these used 52 vCPU-minutes."]}}